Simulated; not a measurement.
{"formula": "Ba2PO3N", "space_group": "Pnma", "property": "lattice thermal conductivity", "of": {"temperature_K": 300}, "method": {"name": "the phonons' Boltzmann equation with three-phonon, four-phonon and isotope scattering, and wave-like tunnelling between branches, on forces from r²SCAN", "program": "The DFT code, phono3py 4.13 and FourPhonon 1.3, with our own scripts for the force constants", "known_error": "In our test of r²SCAN near 300 K on 7 crystals with such strongly damped phonons, it was typically a factor of 1.4 from the measured value, and mostly too low."}, "notes": ["The crystal is taken as perfectly ordered, and any mixing of its elements on one kind of site, as in a solid solution, would usually lower the conductivity, and greatly if their masses differ widely.", "The conductivity is a mean over directions, for the perfect lattice as it is at 0 K, whether or not that survives to this temperature.", "The force constants were fitted to the forces in 50 randomly displaced supercells, with Born charges found by perturbation theory with r²SCAN.", "The strongest bonds set the cubic forces' share, which says little of a loosely held atom.", "The carriers' medians are weighted by the heat that each mode carries, and that of the free path needn't be the product of the other two. These medians follow whichever modes still carry the heat, so more scattering can raise them.", "Branches are counted from the lowest at each wavevector.", "The phonons' mesh has 175 wavevectors, and a listed mode's share of the heat is that of all its equivalent wavevectors together. The modes nearest Γ also stand for the longer waves that the mesh misses, so their shares, and those of the lowest frequencies, depend on the mesh. The four-phonon rates are sampled at random, so the lifetime and share of a mode that is scattered mostly that way can be far off.", "Tunnelling between branches is in the conductivity, and is left out of the shares of the heat and of the medians.", "An element's sites are numbered in the order in which the structure lists them.", "Wavevectors q are in the reciprocal axes of the conventional cell.", "The remaining notes are on the crystal's structure and ground state.", "The gap in r²SCAN is typically 20 to 30% too narrow, by our tests."], "caution": "Some of these results are doubtful; see the notes after them.", "structure": {"cell": {"a": 7.567, "b": 5.771, "c": 10.287}, "sites": [["Ba", "4c", -0.0025, 0.25, 0.1956], ["Ba", "4c", 0.3413, 0.25, 0.9147], ["P", "4c", 0.2704, 0.25, 0.5778], ["O", "4c", 0.4785, 0.25, 0.5825], ["O", "8d", 0.2107, 0.0323, 0.6601], ["N", "4c", 0.1835, 0.25, 0.438]], "relaxed_in": "r²SCAN", "starting_structure": "a calculated one from the Open Quantum Materials Database"}, "values": {"conductivity_W_per_m_K": 1.3, "conductivity_by_axis_W_per_m_K": {"a": 1.3, "b": 1.4, "c": 1.1}, "isotopically_pure_conductivity_W_per_m_K": 1.3, "conductivity_in_100_nm_grains_W_per_m_K": 1.1, "conductivity_by_axis_within_one_100_nm_grain_W_per_m_K": {"a": 1.1, "b": 1.2, "c": 0.92}, "frequency_below_which_heat_is_carried_in_100_nm_grains_cm-1": {"50%": 49, "90%": 253}, "percent_of_heat_by_the_lowest_three_branches_in_100_nm_grains": 54, "lattice_thermal_diffusivity_mm2_per_s": 0.68, "isochoric_heat_capacity_MJ_per_m3_K": 1.92, "heat_carriers": {"median_free_path_nm": 13, "median_speed_km_per_s": 2.3, "median_lifetime_ps": 5.3, "percent_of_heat_capacity_that_carries_half_the_heat": 0.62}, "frequency_below_which_heat_is_carried_cm-1": {"50%": 44, "90%": 230}, "percent_of_heat_by_frequency_cm-1": {"0 to 50": 60, "50 to 100": 15, "100 to 150": 8, "150 to 200": 4, "200 to 250": 5, "250 to 300": 2, "300 to 350": 0, "350 to 400": 0, "400 to 450": 2, "over 450": 4}, "percent_of_heat_by_branch": {"1": 17, "2": 32, "3": 14, "4": 3, "5": 1, "6": 1, "7 to 84": 32}, "modes_that_carry_the_most_heat": [{"branch": 2, "at": "q = (0, 0, 1/5)", "equivalent_wavevectors": 2, "frequency_cm-1": 18, "speed_km_per_s": 2.8, "lifetime_ps": 45, "percent_of_heat": 4.9}, {"branch": 3, "at": "q = (0, 0, 1/5)", "equivalent_wavevectors": 2, "frequency_cm-1": 31, "speed_km_per_s": 4.6, "lifetime_ps": 15, "percent_of_heat": 4.5}, {"branch": 2, "at": "q = (0, 1/7, 1/5)", "equivalent_wavevectors": 4, "frequency_cm-1": 30, "speed_km_per_s": 2.7, "lifetime_ps": 18, "percent_of_heat": 4.2}, {"branch": 2, "at": "q = (0, 1/7, 0)", "equivalent_wavevectors": 2, "frequency_cm-1": 24, "speed_km_per_s": 2.8, "lifetime_ps": 26, "percent_of_heat": 4.2}, {"branch": 3, "at": "q = (1/5, 0, 0)", "equivalent_wavevectors": 2, "frequency_cm-1": 45, "speed_km_per_s": 4.7, "lifetime_ps": 8.4, "percent_of_heat": 4.0}, {"branch": 2, "at": "q = (1/5, 0, 0)", "equivalent_wavevectors": 2, "frequency_cm-1": 25, "speed_km_per_s": 2.7, "lifetime_ps": 25, "percent_of_heat": 3.9}, {"branch": 1, "at": "q = (1/5, 0, 0)", "equivalent_wavevectors": 2, "frequency_cm-1": 25, "speed_km_per_s": 2.7, "lifetime_ps": 23, "percent_of_heat": 3.6}, {"branch": 3, "at": "q = (0, 1/7, 0)", "equivalent_wavevectors": 2, "frequency_cm-1": 38, "speed_km_per_s": 4.1, "lifetime_ps": 8.2, "percent_of_heat": 2.8}], "heat_capacity_weighted_anharmonic_linewidth_percent_of_frequency": 4.1, "cubic_forces_at_classical_thermal_displacements_percent_of_harmonic": 15, "four_phonon_percent_of_heat_carrying_phonons_scattering": 20, "tunnelling_percent_of_conductivity": 20}, "ground_state": {"method": "r²SCAN", "program": "dft", "energy_above_hull_meV_per_atom": 0, "magnetic_order": "none"}, "notes_on_the_results": {"notes": ["The conductivity would be 28% higher without four-phonon scattering, and unchanged in the relaxation-time approximation.", "Our own correction for the longest sound waves, which phono3py's mesh samples poorly, gives 15% of the conductivity.", "The grains' walls are taken to scatter every phonon. The conductivity in grains includes 0.26 W/(m K) of tunnelling, which was calculated again with the walls' scattering added to the modes' widths. The values by axis within one grain include tunnelling.", "Tunnelling isn't calculated again for the mean values without four-phonon scattering and with one isotope of each element, but is held at 0.26 W/(m K).", "By the fitted force constants, the lowest optical mode at Γ is 56 cm⁻¹, moving the atoms mostly along b, with 70% of its kinetic energy on Ba (38% on Ba2 and 32% on Ba1) and 26% on O (17% on O1); and the lowest mode of the waves that double the cell, at q = (0, 0, 1/2), is 36 cm⁻¹, moving the atoms mostly along b, with 75% of its kinetic energy on Ba (39% on Ba1 and 36% on Ba2) and 17% on O (10% on O2). Under 40 cm⁻¹ the fit can be off by tens of cm⁻¹, and can hide a weak instability. A mode can be low because its atoms are heavy, so these shares needn't show which atom is held most loosely.", "At 300 K its phonons are strongly damped. Heat then also shifts their frequencies, which is left out, and can change the value by a third or more.", "A separate calculation of its harmonic spectrum, by frozen waves, found no imaginary mode at its own wavevectors."]}, "run_times": {"this_property": ["Drawing of randomly displaced supercells: 2 s on 4 vCPUs (AMD EPYC).", "r²SCAN single point, 50 runs: from 9 s (84 atoms, 3 k-points) to 42 s (140 atoms, 6 k-points) on 16 vCPUs (AMD EPYC), summing to 16 min.", "r²SCAN single point, 4 runs (84 atoms, 2 k-points): 20 to 22 s each on 4 vCPUs (AMD EPYC), summing to 85 s.", "r²SCAN DFPT permittivity and Born charges with their ground state (28 atoms, 24 k-points, further k-points of its own for the field's response): 24 s on 16 vCPUs (AMD EPYC).", "phono3py and FourPhonon, phonon Boltzmann transport with three-phonon scattering and randomly sampled four-phonon processes, after a fit of force constants to given forces (28 atoms, 175 three-phonon q-points): 5.9 min on 16 vCPUs (AMD EPYC).", "Together these used 5.9 vCPU-hours."]}}